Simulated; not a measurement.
{"series": "Wet etching of AlCl₂(H₂O)–NHAl(OH)₂(H₂O), with 3 further water molecules", "what_changes": "the etchant", "about": "These values are gathered from the members' own records, and the series may have further members that aren't given here. A pair of members is compared in the methods that have both. The methods disagree on it if two put it in opposite orders, each by more than any stated margin, and it's otherwise too close to tell if one is within that margin. Signs are counted likewise. A percentage is null where the mean size is within the margin. Agreement between methods doesn't show that they're right.", "quantities": [{"quantity": "the free-energy barrier at 25 °C, in kJ/mol, as the largest rise from the separate reactants, their complex or an intermediate", "methods_and_checks": ["Each cluster is a free molecule, whose name gives the bond that breaks after a dash, or as atoms 1 and 2 of its SMILES, and one step's rate isn't a film's etch rate. The functionals' values are def2-TZVPD single points by PySCF 2.15.1, in SMD water unless another continuum is named, on B3LYP-D4's structures, which a learned potential proposed, and with B3LYP-D4's vibrations. Any CCSD(T) is Psi4 1.11's DLPNO, with MP2's correction to the basis limit and ωB97M-V's solvation. The separate reactants are the cluster alone, and the etchant with its waters, each at 1 mol/L but for water, which is pure. Every method's barrier is along the path whose top is the lowest found by ωB97M-V, though it may start from a minimum beside that path, and every method's highest free energy is on that same path, which needn't be the lowest by the other methods. These calculations missed their check against measurements. ωB97M-V's barriers are 13 kJ/mol (17%) off on average for molecules in water, and order 49 of 53 clearly different pairs rightly, but its differences are about as far off as the measured ones are large. Against films' etch rates it's 27 kJ/mol (30%) off for Si, Ge and their compounds, and 44 (54%) too low for metals' oxides. It orders only 24 of 35 clear pairs of films rightly, and wrongly makes nitride faster than silica in dilute HF, and Ge slower than Si in H₂O₂.", "A metal starts with at most four neighbours here, fewer than it has in many solids, and so may react far more easily than its film. Its levels include its uptake of water, which is taken to be fast, so they aren't like for like with a nonmetal's. It can take up only the case's own few waters, which it shares with any second metal, so it may still have too few.", {"for": ["OH⁻", "H₃O⁺ (hydrolysis)"], "about": "Water's own path also runs in such a bath, so a barrier above water's doesn't mean that this etchant slows the step."}, {"for": ["HF with H₃O⁺", "HCl"], "about": "The etchant's parts start together, and the cost of bringing them together from a dilute bath is left out."}], "members": [{"member": "water", "note": "Hydrolysis. The cluster's form has NH₂(Al)(Al) and OH(Al) in place of the named form's NH(Al)(Al) and OH₂(Al), since none was found that is clearly lower by ωB97M-V.", "ωB97M-V": 62.2, "PBE0-D3(BJ)": 61.4, "r²SCAN-D4": 57.6, "LC-ωPBE-D3(BJ)": 66.1, "ωB97M-V in C-PCM": 67.2}, {"member": "OH⁻", "note": "Hydrolysis. The cluster's form has NH₂(Al)(Al) and OH(Al) in place of the named form's NH(Al)(Al) and OH₂(Al), since none was found that is clearly lower by ωB97M-V.", "ωB97M-V": 38.7, "PBE0-D3(BJ)": 37.7, "r²SCAN-D4": 37.2, "LC-ωPBE-D3(BJ)": 39.8, "ωB97M-V in C-PCM": 29.6}, {"member": "H₃O⁺ (hydrolysis)", "note": "Hydrolysis. The cluster's form has NH₂(Al)(Al) and OH(Al) in place of the named form's NH(Al)(Al) and OH₂(Al), since none was found that is clearly lower by ωB97M-V.", "ωB97M-V": 40.4, "PBE0-D3(BJ)": 55.2, "r²SCAN-D4": 45.5, "LC-ωPBE-D3(BJ)": 48.8, "ωB97M-V in C-PCM": 22.5}, {"member": "HF", "note": "Binding first. The cluster's form has NH₂(Al)(Al) and OH(Al) in place of the named form's NH(Al)(Al) and OH₂(Al), since none was found that is clearly lower by ωB97M-V.", "ωB97M-V": 63.4, "PBE0-D3(BJ)": 49.0, "r²SCAN-D4": 57.0, "LC-ωPBE-D3(BJ)": 63.8, "ωB97M-V in C-PCM": 57.7}, {"member": "F⁻", "note": "Binding first. The cluster's form has NH₂(Al)(Al) and OH(Al) in place of the named form's NH(Al)(Al) and OH₂(Al), since none was found that is clearly lower by ωB97M-V.", "ωB97M-V": 58.0, "PBE0-D3(BJ)": 49.7, "r²SCAN-D4": 51.4, "LC-ωPBE-D3(BJ)": 59.8, "ωB97M-V in C-PCM": 52.3}, {"member": "HF₂⁻", "note": "Binding first. The cluster's form has NH₂(Al)(Al) and OH(Al) in place of the named form's NH(Al)(Al) and OH₂(Al), since none was found that is clearly lower by ωB97M-V.", "ωB97M-V": 43.7, "PBE0-D3(BJ)": 63.9, "r²SCAN-D4": 48.6, "LC-ωPBE-D3(BJ)": 51.1, "ωB97M-V in C-PCM": 36.0}, {"member": "HF with H₃O⁺", "note": "Binding first. Its zero leaves out the coming together of HF and H₃O⁺ from a dilute bath, whose free energy is +21 kJ/mol by ωB97M-V at 1 mol/L, from three waters round each. The cluster's form has NH₂(Al)(Al) and OH(Al) in place of the named form's NH(Al)(Al) and OH₂(Al), since none was found that is clearly lower by ωB97M-V.", "ωB97M-V": 59.3, "PBE0-D3(BJ)": 53.3, "r²SCAN-D4": 56.5, "LC-ωPBE-D3(BJ)": 61.3, "ωB97M-V in C-PCM": 57.1}, {"member": "H₃PO₄", "note": "Binding first. The cluster's form has NH₂(Al)(Al) and OH(Al) in place of the named form's NH(Al)(Al) and OH₂(Al), since none was found that is clearly lower by ωB97M-V.", "ωB97M-V": 59.0, "PBE0-D3(BJ)": 56.3, "r²SCAN-D4": 52.2, "LC-ωPBE-D3(BJ)": 59.9, "ωB97M-V in C-PCM": 65.6}, {"member": "HCl", "note": "Binding first. Its zero leaves out the coming together of Cl⁻ and H₃O⁺ from a dilute bath, whose free energy is +22 kJ/mol by ωB97M-V at 1 mol/L, from three waters round each. The cluster's form has NH₂(Al)(Al) and OH(Al) in place of the named form's NH(Al)(Al) and OH₂(Al), since none was found that is clearly lower by ωB97M-V. Its record lists a doubt.", "ωB97M-V": 82.1, "PBE0-D3(BJ)": 80.5, "r²SCAN-D4": 84.0, "LC-ωPBE-D3(BJ)": 82.8, "ωB97M-V in C-PCM": 74.0}, {"member": "H₂O₂, keeping its O–O bond", "note": "Binding first. The cluster's form has NH₂(Al)(Al) and OH(Al) in place of the named form's NH(Al)(Al) and OH₂(Al), since none was found that is clearly lower by ωB97M-V.", "ωB97M-V": 77.0, "PBE0-D3(BJ)": 81.5, "r²SCAN-D4": 76.4, "LC-ωPBE-D3(BJ)": 84.8, "ωB97M-V in C-PCM": 75.2}], "agreement": {"margin": 4.0, "all methods": {"on_each_member's_sign": {"agree": 10, "disagree": 0}, "on_each_pair's_order": {"agree": 24, "disagree": 10, "too_close_to_tell": 11}}, "PBE0-D3(BJ) against ωB97M-V": {"on_each_member's_sign": {"agree": 10, "disagree": 0}, "on_each_pair's_order": {"agree": 24, "disagree": 8, "too_close_to_tell": 13}, "mean_difference": 0.47, "mean_absolute_difference_as_percent_of_the_mean_size": 12.7, "mean_absolute_difference_in_changes_between_members_as_percent_of_their_mean_size": 70.2}, "r²SCAN-D4 against ωB97M-V": {"on_each_member's_sign": {"agree": 10, "disagree": 0}, "on_each_pair's_order": {"agree": 34, "disagree": 0, "too_close_to_tell": 11}, "mean_difference": -1.74, "mean_absolute_difference_as_percent_of_the_mean_size": 7.1, "mean_absolute_difference_in_changes_between_members_as_percent_of_their_mean_size": 32.0}, "LC-ωPBE-D3(BJ) against ωB97M-V": {"on_each_member's_sign": {"agree": 10, "disagree": 0}, "on_each_pair's_order": {"agree": 33, "disagree": 0, "too_close_to_tell": 12}, "mean_difference": 3.44, "mean_absolute_difference_as_percent_of_the_mean_size": 5.9, "mean_absolute_difference_in_changes_between_members_as_percent_of_their_mean_size": 21.5}, "ωB97M-V in C-PCM against ωB97M-V": {"on_each_member's_sign": {"agree": 10, "disagree": 0}, "on_each_pair's_order": {"agree": 34, "disagree": 1, "too_close_to_tell": 10}, "mean_difference": -4.66, "mean_absolute_difference_as_percent_of_the_mean_size": 12.0, "mean_absolute_difference_in_changes_between_members_as_percent_of_their_mean_size": 48.4}}}, {"quantity": "the path's highest free energy above the separate reactants at 25 °C, in kJ/mol", "methods_and_checks": ["Each cluster is a free molecule, whose name gives the bond that breaks after a dash, or as atoms 1 and 2 of its SMILES, and one step's rate isn't a film's etch rate. The functionals' values are def2-TZVPD single points by PySCF 2.15.1, in SMD water unless another continuum is named, on B3LYP-D4's structures, which a learned potential proposed, and with B3LYP-D4's vibrations. Any CCSD(T) is Psi4 1.11's DLPNO, with MP2's correction to the basis limit and ωB97M-V's solvation. The separate reactants are the cluster alone, and the etchant with its waters, each at 1 mol/L but for water, which is pure. Every method's barrier is along the path whose top is the lowest found by ωB97M-V, though it may start from a minimum beside that path, and every method's highest free energy is on that same path, which needn't be the lowest by the other methods. These calculations missed their check against measurements. ωB97M-V's barriers are 13 kJ/mol (17%) off on average for molecules in water, and order 49 of 53 clearly different pairs rightly, but its differences are about as far off as the measured ones are large. Against films' etch rates it's 27 kJ/mol (30%) off for Si, Ge and their compounds, and 44 (54%) too low for metals' oxides. It orders only 24 of 35 clear pairs of films rightly, and wrongly makes nitride faster than silica in dilute HF, and Ge slower than Si in H₂O₂.", "A metal starts with at most four neighbours here, fewer than it has in many solids, and so may react far more easily than its film. Its levels include its uptake of water, which is taken to be fast, so they aren't like for like with a nonmetal's. It can take up only the case's own few waters, which it shares with any second metal, so it may still have too few.", {"for": ["OH⁻", "H₃O⁺ (hydrolysis)"], "about": "Water's own path also runs in such a bath, so a barrier above water's doesn't mean that this etchant slows the step."}, {"for": ["HF with H₃O⁺", "HCl"], "about": "The etchant's parts start together, and the cost of bringing them together from a dilute bath is left out."}], "members": [{"member": "water", "ωB97M-V": 39.3, "PBE0-D3(BJ)": 45.2, "r²SCAN-D4": 32.1, "LC-ωPBE-D3(BJ)": 46.3, "ωB97M-V in C-PCM": 30.4}, {"member": "OH⁻", "ωB97M-V": -20.5, "PBE0-D3(BJ)": -15.0, "r²SCAN-D4": -21.9, "LC-ωPBE-D3(BJ)": -8.5, "ωB97M-V in C-PCM": -49.9}, {"member": "H₃O⁺ (hydrolysis)", "ωB97M-V": 21.3, "PBE0-D3(BJ)": 37.8, "r²SCAN-D4": 24.0, "LC-ωPBE-D3(BJ)": 33.0, "ωB97M-V in C-PCM": 4.8}, {"member": "HF", "ωB97M-V": 15.3, "PBE0-D3(BJ)": 15.1, "r²SCAN-D4": 8.4, "LC-ωPBE-D3(BJ)": 22.3, "ωB97M-V in C-PCM": 14.2}, {"member": "F⁻", "ωB97M-V": 14.3, "PBE0-D3(BJ)": 11.9, "r²SCAN-D4": 2.7, "LC-ωPBE-D3(BJ)": 23.8, "ωB97M-V in C-PCM": -3.9}, {"member": "HF₂⁻", "ωB97M-V": 10.9, "PBE0-D3(BJ)": 21.6, "r²SCAN-D4": 0.4, "LC-ωPBE-D3(BJ)": 18.2, "ωB97M-V in C-PCM": -7.3}, {"member": "HF with H₃O⁺", "ωB97M-V": -35.1, "PBE0-D3(BJ)": -11.9, "r²SCAN-D4": -25.3, "LC-ωPBE-D3(BJ)": -19.5, "ωB97M-V in C-PCM": -50.4}, {"member": "H₃PO₄", "ωB97M-V": 8.7, "PBE0-D3(BJ)": 12.5, "r²SCAN-D4": 1.8, "LC-ωPBE-D3(BJ)": 10.9, "ωB97M-V in C-PCM": 3.9}, {"member": "HCl", "ωB97M-V": 36.6, "PBE0-D3(BJ)": 48.4, "r²SCAN-D4": 44.2, "LC-ωPBE-D3(BJ)": 42.9, "ωB97M-V in C-PCM": 24.1}, {"member": "H₂O₂, keeping its O–O bond", "ωB97M-V": 55.7, "PBE0-D3(BJ)": 65.0, "r²SCAN-D4": 49.8, "LC-ωPBE-D3(BJ)": 67.2, "ωB97M-V in C-PCM": 45.4}], "agreement": {"margin": 4.0, "all methods": {"on_each_member's_sign": {"agree": 7, "disagree": 1, "too_close_to_tell": 2}, "on_each_pair's_order": {"agree": 35, "disagree": 6, "too_close_to_tell": 4}}, "PBE0-D3(BJ) against ωB97M-V": {"on_each_member's_sign": {"agree": 10, "disagree": 0}, "on_each_pair's_order": {"agree": 37, "disagree": 1, "too_close_to_tell": 7}, "mean_difference": 8.41, "mean_absolute_difference_as_percent_of_the_mean_size": 34.7, "mean_absolute_difference_in_changes_between_members_as_percent_of_their_mean_size": 28.9}, "r²SCAN-D4 against ωB97M-V": {"on_each_member's_sign": {"agree": 7, "disagree": 0, "too_close_to_tell": 3}, "on_each_pair's_order": {"agree": 39, "disagree": 0, "too_close_to_tell": 6}, "mean_difference": -3.03, "mean_absolute_difference_as_percent_of_the_mean_size": 27.4, "mean_absolute_difference_in_changes_between_members_as_percent_of_their_mean_size": 27.4}, "LC-ωPBE-D3(BJ) against ωB97M-V": {"on_each_member's_sign": {"agree": 10, "disagree": 0}, "on_each_pair's_order": {"agree": 41, "disagree": 0, "too_close_to_tell": 4}, "mean_difference": 9.01, "mean_absolute_difference_as_percent_of_the_mean_size": 35.0, "mean_absolute_difference_in_changes_between_members_as_percent_of_their_mean_size": 14.2}, "ωB97M-V in C-PCM against ωB97M-V": {"on_each_member's_sign": {"agree": 7, "disagree": 1, "too_close_to_tell": 2}, "on_each_pair's_order": {"agree": 37, "disagree": 2, "too_close_to_tell": 6}, "mean_difference": -13.5, "mean_absolute_difference_as_percent_of_the_mean_size": 52.5, "mean_absolute_difference_in_changes_between_members_as_percent_of_their_mean_size": 29.6}}}, {"quantity": "the free energy of the whole reaction with the neutral reagent, between separate molecules with no explicit water at 25 °C, in kJ/mol", "methods_and_checks": ["Each cluster is a free molecule, whose name gives the bond that breaks after a dash, or as atoms 1 and 2 of its SMILES, and one step's rate isn't a film's etch rate. The functionals' values are def2-TZVPD single points by PySCF 2.15.1, in SMD water unless another continuum is named, on B3LYP-D4's structures, which a learned potential proposed, and with B3LYP-D4's vibrations. Any CCSD(T) is Psi4 1.11's DLPNO, with MP2's correction to the basis limit and ωB97M-V's solvation. The separate reactants are the cluster alone, and the etchant with its waters, each at 1 mol/L but for water, which is pure.", "Against eight measured equilibria, ωB97M-V's net reactions are 28 kJ/mol (109%) too favourable for the four in which HF replaces a borate's OH, and 6 (47%) off on average for the rest.", {"for": ["HF"], "about": "Against the NBS tables (Wagman et al., J. Phys. Chem. Ref. Data 11, Suppl. 2, 1982), ωB97M-V in SMD hydrates a lone HF 14 kJ/mol (43%) too weakly, and a water 4 kJ/mol (16%) too strongly, which by itself makes the side with HF too high."}], "members": [{"member": "water", "note": "The form of [OH][Al]([OH])(<-[OH2])[NH][Al](<-[OH2])([Cl])[Cl] that is used has NH₂(Al)(Al) and OH(Al) in place of the named form's NH(Al)(Al) and OH₂(Al), since none was found that is clearly lower by ωB97M-V. The form of [NH2][Al]([OH])([OH])<-[OH2] that is used has NH₃(Al) and OH(Al) in place of the named form's NH₂(Al) and OH₂(Al), since none was found that is clearly lower by ωB97M-V.", "ωB97M-V": -27.9, "PBE0-D3(BJ)": -20.1, "r²SCAN-D4": -25.6, "LC-ωPBE-D3(BJ)": -22.8, "CCSD(T)": -30.3, "ωB97M-V in C-PCM": -21.4}, {"member": "HF", "note": "The form of [OH][Al]([OH])(<-[OH2])[NH][Al](<-[OH2])([Cl])[Cl] that is used has NH₂(Al)(Al) and OH(Al) in place of the named form's NH(Al)(Al) and OH₂(Al), since none was found that is clearly lower by ωB97M-V. The form of [NH2][Al]([OH])([OH])<-[OH2] that is used has NH₃(Al) and OH(Al) in place of the named form's NH₂(Al) and OH₂(Al), since none was found that is clearly lower by ωB97M-V.", "ωB97M-V": -78.8, "PBE0-D3(BJ)": -70.2, "r²SCAN-D4": -78.7, "LC-ωPBE-D3(BJ)": -73.9, "CCSD(T)": -82.7, "ωB97M-V in C-PCM": -68.4}, {"member": "H₃PO₄", "note": "The form of [OH][Al]([OH])(<-[OH2])[NH][Al](<-[OH2])([Cl])[Cl] that is used has NH₂(Al)(Al) and OH(Al) in place of the named form's NH(Al)(Al) and OH₂(Al), since none was found that is clearly lower by ωB97M-V. The form of [NH2][Al]([OH])([OH])<-[OH2] that is used has NH₃(Al) and OH(Al) in place of the named form's NH₂(Al) and OH₂(Al), since none was found that is clearly lower by ωB97M-V.", "ωB97M-V": -57.4, "PBE0-D3(BJ)": -53.9, "r²SCAN-D4": -57.5, "LC-ωPBE-D3(BJ)": -56.6, "CCSD(T)": -61.6, "ωB97M-V in C-PCM": -55.8}, {"member": "HCl", "note": "The form of [OH][Al]([OH])(<-[OH2])[NH][Al](<-[OH2])([Cl])[Cl] that is used has NH₂(Al)(Al) and OH(Al) in place of the named form's NH(Al)(Al) and OH₂(Al), since none was found that is clearly lower by ωB97M-V. The form of [NH2][Al]([OH])([OH])<-[OH2] that is used has NH₃(Al) and OH(Al) in place of the named form's NH₂(Al) and OH₂(Al), since none was found that is clearly lower by ωB97M-V.", "ωB97M-V": -53.7, "PBE0-D3(BJ)": -50.6, "r²SCAN-D4": -50.9, "LC-ωPBE-D3(BJ)": -50.8, "CCSD(T)": -57.2, "ωB97M-V in C-PCM": -42.0}, {"member": "H₂O₂, keeping its O–O bond", "note": "The form of [OH][Al]([OH])(<-[OH2])[NH][Al](<-[OH2])([Cl])[Cl] that is used has NH₂(Al)(Al) and OH(Al) in place of the named form's NH(Al)(Al) and OH₂(Al), since none was found that is clearly lower by ωB97M-V. The form of [NH2][Al]([OH])([OH])<-[OH2] that is used has NH₃(Al) and OH(Al) in place of the named form's NH₂(Al) and OH₂(Al), since none was found that is clearly lower by ωB97M-V.", "ωB97M-V": -8.7, "PBE0-D3(BJ)": 0.4, "r²SCAN-D4": -7.9, "LC-ωPBE-D3(BJ)": -1.7, "CCSD(T)": -13.0, "ωB97M-V in C-PCM": -0.7}], "agreement": {"margin": 4.0, "all methods": {"on_each_member's_sign": {"agree": 4, "disagree": 0, "too_close_to_tell": 1}, "on_each_pair's_order": {"agree": 9, "disagree": 0, "too_close_to_tell": 1}}, "PBE0-D3(BJ) against ωB97M-V": {"on_each_member's_sign": {"agree": 4, "disagree": 0, "too_close_to_tell": 1}, "on_each_pair's_order": {"agree": 9, "disagree": 0, "too_close_to_tell": 1}, "mean_difference": 6.42, "mean_absolute_difference_as_percent_of_the_mean_size": 14.2, "mean_absolute_difference_in_changes_between_members_as_percent_of_their_mean_size": 10.1}, "r²SCAN-D4 against ωB97M-V": {"on_each_member's_sign": {"agree": 5, "disagree": 0}, "on_each_pair's_order": {"agree": 9, "disagree": 0, "too_close_to_tell": 1}, "mean_difference": 1.18, "mean_absolute_difference_as_percent_of_the_mean_size": 2.7, "mean_absolute_difference_in_changes_between_members_as_percent_of_their_mean_size": 4.7}, "LC-ωPBE-D3(BJ) against ωB97M-V": {"on_each_member's_sign": {"agree": 4, "disagree": 0, "too_close_to_tell": 1}, "on_each_pair's_order": {"agree": 9, "disagree": 0, "too_close_to_tell": 1}, "mean_difference": 4.14, "mean_absolute_difference_as_percent_of_the_mean_size": 9.1, "mean_absolute_difference_in_changes_between_members_as_percent_of_their_mean_size": 8.6}, "CCSD(T) against ωB97M-V": {"on_each_member's_sign": {"agree": 5, "disagree": 0}, "on_each_pair's_order": {"agree": 9, "disagree": 0, "too_close_to_tell": 1}, "mean_difference": -3.66, "mean_absolute_difference_as_percent_of_the_mean_size": 8.1, "mean_absolute_difference_in_changes_between_members_as_percent_of_their_mean_size": 2.7}, "ωB97M-V in C-PCM against ωB97M-V": {"on_each_member's_sign": {"agree": 4, "disagree": 0, "too_close_to_tell": 1}, "on_each_pair's_order": {"agree": 9, "disagree": 0, "too_close_to_tell": 1}, "mean_difference": 7.64, "mean_absolute_difference_as_percent_of_the_mean_size": 16.9, "mean_absolute_difference_in_changes_between_members_as_percent_of_their_mean_size": 14.2}}}]}